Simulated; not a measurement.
{"formula": "La2AgGa2", "space_group": "C2/m", "property": "relaxed structure and formation energy", "method": {"name": "r²SCAN", "program": "dft", "known_error": "On alloys and other crystals with few anions or none in our tests, it missed measured formation enthalpies by 0.05 eV per atom and volumes by 1.5% on average. Its competing phases and elements may have used any of our builds. Put on one zero, their energies agreed within 0.13 meV per atom in nine of ten, but about one magnetic run in fifty ended in another state."}, "notes": ["A learned potential took the relaxation's first steps, and DFT finished it. No distortion of lower symmetry was looked for, except any that an order of spins or orbitals brings, so the crystal may be unstable against one.", "The hull is built from a list of measured and predicted phases of these elements, in the same method. Most of those were relaxed by a learned potential and then loosely by DFT, which in a few left the potential's cell as it was.", "In our tests the cohesive energies of 22 transition metals missed by 0.4 eV per atom on average, and a compound carries its elements' errors in proportion.", "The states at the Fermi level are averaged over about 0.1 eV.", "A label such as La1 counts that element's sites, in the structure's order.", "The formation energy is relative to double hcp La, fcc Ag and α-Ga.", "Our list of phases has no other structure of this formula, so none was compared."], "structure": {"cell": {"a": 10.99, "b": 4.675, "c": 11.342, "beta": 118.71}, "sites": [["La", "4i", 0.0811, 0, 0.39], ["La", "4i", 0.3039, 0, 0.8331], ["Ag", "4i", 0.3893, 0, 0.1553], ["Ga", "4i", 0.0699, 0, 0.9386], ["Ga", "4i", 0.3749, 0, 0.3942]], "relaxed_in": "r²SCAN", "before_relaxation": {"source": "a calculated one from the Alexandria database", "space_group": "C2/m", "cell": {"a": 10.99, "b": 4.701, "c": 11.325, "beta": 118.9}, "sites": [["La", "4i", 0.0795, 0, 0.3903], ["La", "4i", 0.3084, 0, 0.8293], ["Ag", "4i", 0.3811, 0, 0.1513], ["Ga", "4i", 0.0734, 0, 0.9397], ["Ga", "4i", 0.3721, 0, 0.3934]]}}, "values": {"formation_energy_eV_per_atom": -0.584, "energy_above_hull_meV_per_atom": 30, "cohesive_energy_eV_per_atom": 3.87, "band_gap_eV": 0.0, "states_at_fermi_level_per_eV_per_atom": 0.69, "unenhanced_sommerfeld_coefficient_mJ_per_K2_per_mol_of_atoms": 1.62, "density_g_per_cm3": 6.82, "volume_Å3_per_atom": 25.55, "magnetic_order": "none", "dimensions_of_bonding": 3, "is_polar": false, "nearest_neighbours_Å": {"Ga–Ga": 2.52, "Ag–Ga": 2.69, "La–Ag": 3.2, "La–Ga": 3.21}, "neighbours": {"La1": "6 Ga (1 at 3.21, 2 at 3.25 and 3 at 3.27 Å), 2 Ag at 3.41 Å and 6 La (1 at 3.70, 1 at 3.74 and 4 at 4.07 Å)", "La2": "4 Ag (2 at 3.20 and 2 at 3.31 Å), 7 Ga at 3.26 to 3.48 Å and 4 La (1 at 3.74, 2 at 4.07 and 1 at 4.15 Å)", "Ag": "4 Ga (2 at 2.69, 1 at 2.79 and 1 at 3.17 Å) and 6 La (2 at 3.20, 2 at 3.31 and 2 at 3.41 Å)", "Ga1": "1 Ga at 2.52 Å, 3 Ag (2 at 2.69 and 1 at 3.17 Å) and 6 La at 3.26 to 3.48 Å", "Ga2": "1 Ga at 2.64 Å, 1 Ag at 2.79 Å (Ga–Ga–Ag 111°) and 7 La at 3.21 to 3.33 Å"}, "lowest_mixture_of_other_formulas": [{"formula": "LaAgGa", "space_group": "Imm2", "share_of_atoms": 0.6, "formation_energy_eV_per_atom": -0.565, "structure_is_by_analogy": true}, {"formula": "LaGa", "space_group": "Cmcm", "share_of_atoms": 0.4, "formation_energy_eV_per_atom": -0.69, "structure_is_from": "the Materials Project"}], "energy_above_that_mixture_meV_per_atom": 30}, "notes_on_the_results": {"notes": ["No lower state came from starting with parallel or opposed spins."]}, "run_times": {"relaxation_and_ground_state": ["The learned potential PET-MAD, first guess at the structure, which DFT may not use (10 atoms): 15 s on 4 vCPUs (AMD EPYC).", "r²SCAN single point, 4 runs (10 atoms): from 13 s (128 k-points, light settings) to 34 s (50 k-points, spin-polarised) on 4 vCPUs (AMD EPYC), summing to 84 s.", "r²SCAN single point, 9 runs: from 9 s (10 atoms, 128 k-points, spin-polarised, light settings) to 36 s (20 atoms, 96 k-points, spin-polarised, light settings) on 16 vCPUs (AMD EPYC), summing to 3.0 min.", "r²SCAN relaxation (10 atoms, 192 k-points, 7 steps): 21 s on 16 vCPUs (AMD EPYC).", "r²SCAN single point with band energies (10 atoms, 200 k-points, bands at 278 k-points): 25 s on 16 vCPUs (AMD EPYC).", "Together these used 67 vCPU-minutes."]}}